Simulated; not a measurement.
{"formula": "Cu2FeGeTe4", "space_group": "I-42m", "property": "refractive index and optical absorption", "method": {"name": "r²SCAN+rVV10 by independent particles, moved to HSE06's gap, without excitons, local fields, phonons or spin–orbit coupling", "program": "dft", "known_error": "We have no test on magnets, and in our tests on 54 other crystals with direct gaps over 1.2 eV, it missed the refractive index measured below the gap by 3% on average."}, "notes": ["Spin–orbit coupling, which is left out, may change the gap and this spectrum.", "HSE06 can open a false gap in a magnetic chalcogenide, pnictide or intermetallic compound of V, Cr, Fe, Co or Ni that is really a metal, or make a real gap far too wide: in one of our tests three times the measured one.", "The onsets share the error of HSE06's gap. In our tests on 44 magnetic insulators of 3d metals, HSE06 missed the measured gap, mostly an edge of absorption, by 0.7 eV on average, and was usually too wide.", "The remaining notes are on the crystal's structure and ground state.", "r²SCAN+rVV10 can choose the wrong magnetic order, or give one to a crystal that really has none."], "caution": "Some of these results are doubtful; see the notes after them.", "structure": {"cell": {"a": 6.002, "c": 11.783}, "sites": [["Cu", "4d", 0, 0.5, 0.25], ["Fe", "2a", 0, 0, 0], ["Ge", "2b", 0, 0, 0.5], ["Te", "8i", 0.2468, 0.2468, 0.1311]], "relaxed_in": "r²SCAN+rVV10", "starting_structure": "a calculated one from the Alexandria database"}, "values": {"refractive_index_at_long_wavelengths": 3.75, "electronic_permittivity": 14.1, "refractive_index_at_589_nm": 3.52, "refractive_index_at_589_nm_by_polarisation": {"across c": 3.47, "along c": 3.64}, "birefringence_at_long_wavelengths": 0.096, "birefringence_at_589_nm": 0.495, "abbe_number": null, "onset_of_direct_absorption_at_1_per_μm_eV": 1.15, "onset_above_band_gap_eV": 0.53, "onset_of_direct_absorption_at_10_per_μm_eV": 1.27, "direct_absorption_at_589_nm_per_μm": 44, "efficiency_of_an_ideal_solar_cell_0.5_μm_thick_by_direct_absorption_percent": 13.5}, "ground_state": {"method": "r²SCAN+rVV10", "program": "dft", "energy_above_hull_meV_per_atom": 39, "magnetic_order": "antiferromagnetic"}, "notes_on_the_results": {"notes": ["Every transition is moved up by 0.59 eV, which makes the least direct gap 1.15 eV, as in HSE06. The band gap in HSE06 is 0.63 eV, and without phonons nothing is absorbed between the two.", "The transition across r²SCAN+rVV10's least direct gap is weak: its Kane energy 2|p|²/m is 0.12 eV, as a mean over polarisations (0.10 across c and 0.14 along c). The first transition at that point whose mean Kane energy is 1 eV or more lies 2.80 eV higher.", "The polarisations' onsets lie close together: their spread, from where one reaches 1 per μm to where all do, is 0.01 eV.", "Up to 8 eV, the mean ε₂, smoothed by 0.1 eV, has peaks of 14 at 2.0 eV, 10 at 5.2 eV and 8.3 at 6.9 eV.", "Light of 589 nm lies above the direct gap, so the index there is the real part of a complex one, which we haven't tested and which can change fast with the wavelength. The mean index doesn't rise from 656 nm to 486, where it is 3.85 and 2.80, so it has no Abbe number.", "Sunlight (AM1.5G) offers 61.3 mA/cm² above the band gap of 0.63 eV, of which a film 500 nm thick on a mirror, with no reflection at its front, absorbs 42.2 by direct transitions. With only the radiative loss of a perfect absorber with that gap, a film's efficiency would be 13.5%. With so indirect a gap a real film also absorbs with a phonon's help, as silicon does, and could be far more efficient. That is as uncertain as the absorption near the edge.", "The shift exceeds the gap that it corrects, so the strength of the absorption near the edge is uncertain. Where that absorption is strong, the index is uncertain too, even at long wavelengths. In a magnet one shift for all transitions is crude, and those within an ion's own shell, which colour many such crystals, are missing. If p, d or f levels of Te form a band edge, spin–orbit coupling mixes them, which can brighten a weak or forbidden transition, though not one that parity forbids.", "The order of its spins splits polarisations that the given structure makes alike, so the spread of the onsets is unsure, and the birefringence may owe something to that order.", "The remaining notes are on the crystal's structure and ground state.", "Calculated moments can open a gap as narrow as this crystal's in one that is really a metal, as r²SCAN's do in TaSe₂, though a real gap may also be wider."]}, "run_times": {"this_property": ["HSE06 single point with band energies, 2 runs (16 atoms, 25 k-points, bands at 9 k-points, spin-polarised): 2.4 to 2.7 min each on 16 vCPUs (AMD EPYC).", "PBEsol+U single point, 2 runs (16 atoms, 9 k-points, spin-polarised): 14 to 15 s each on 4 vCPUs (AMD EPYC).", "PBEsol+U search for the lowest filling of the orbitals (16 atoms, 9 k-points, spin-polarised, light settings): 75 s on 4 vCPUs (AMD EPYC).", "r²SCAN+rVV10 single point with independent-particle optics (16 atoms, 256 k-points, 219 bands, k·p interpolation between the k-points, spin-polarised): 4.4 min on 16 vCPUs (AMD EPYC).", "r²SCAN+rVV10 single point with independent-particle optics (16 atoms, 256 k-points, 1 k-point for the optics, 35 empty bands, spin-polarised): 3.6 min on 16 vCPUs (AMD EPYC).", "Together these used 3.6 vCPU-hours."]}}